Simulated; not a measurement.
{"material": "amorphous SiO₂/largely crystalline HfO₂ with an oxide layer of 50% Nb and 50% W", "family": "dipole layers between amorphous silica and largely crystalline hafnia", "design": {"dopant": "W", "codopant": "Nb", "share": 50}, "added_cations_1e14_per_cm2": {"Nb": 3.63, "W": 3.63}, "method": "Learned potentials made this structure. NEP89 quenched the two films, and PET-MAD relaxed them, and then, with every mass set to 25 u, melted the middle of the stack at 5000 K, held it at 3200 K for 4.5 ps, cooled it to 1400 K in 9 ps and then to 100 K, and relaxed it. r²SCAN at 500 eV (PAW, Γ point, dipole correction) then relaxed it for up to 12 steps, towards 0.12 eV/Å. Atoms tagged 0 stayed where the potentials put them, and those tagged 2 moved as one body. The undoped stacks' and crystalline oxides' values were calculated beforehand in the DFT code, with the same PAW files. A threshold shift is the vacuum step of a blank, which is the same stack with a layer of HfO₂, less this stack's.", "check_against_measurements": "This method missed its check: for six elements, differences between mean shifts were 0.32 V off, where 0.25 was allowed and predicting no change gives 0.44. That supports a large change's direction, and not its size. The other quantities are unchecked. No measured shift was compared for Nb. No measured shift was compared for W.", "limits": "There is no silicon channel, gate metal or fixed charge, and the layer was put at the interface by hand. The potentials have no explicit long-range electrostatics. PET-MAD's energies favour large dipoles more than r²SCAN's do, so it probably exaggerates differences between layers. The slab's free faces can set its gap. The melt's height is fixed by an assumed volume for each oxide, which the added thickness mostly repeats.", "note": "This is one small glass. Its step scatters from glass to glass by 0.6 to 1.2 V, depending on the layer, so only the mean of many is a prediction. A state's shares are as the DFT code divides it among the atoms, and another division would give other shares.", "zero_of_the_shifts": "The blank only adds HfO₂ to HfO₂, which should shift nothing, yet its vacuum step lies 0.26 ± 0.05 V from that of the stack with no layer, for an unknown cause. So the zero of these shifts is unsure by about that much, and those from the blank were mostly more negative than the measured ones. This layer's mean shift is negative from the blank and positive from the stack with no layer, so the calculation doesn't show which way it moves a threshold.", "threshold_shift_of_all_cells_V": {"mean": -0.251, "standard_error": 0.067, "cells": 125, "mean_from_the_stack_with_no_layer": 0.015}, "r2SCAN": {"vacuum_step_hafnia_less_silica_eV": -2.324, "slab_gap_eV": 2.592, "highest_filled_state_shares": {"O": 0.96, "Si": 0.02, "Hf": 0.02, "W": 0.0, "Nb": 0.0}, "lowest_empty_state_shares": {"O": 0.37, "Si": 0.0, "Hf": 0.06, "W": 0.53, "Nb": 0.04}, "threshold_shift_V": 0.534, "largest_force_left_eV_per_angstrom": 0.117, "dopants": {"Nb": {"effective_coordination_number": 4.19, "oxygen_bond_angstrom": 1.879, "share_of_its_oxygens_on_Si": 0.19, "share_of_its_oxygens_on_Hf": 0.69}, "W": {"effective_coordination_number": 4.61, "oxygen_bond_angstrom": 1.836, "share_of_its_oxygens_on_Si": 0.06, "share_of_its_oxygens_on_Hf": 0.72}}, "Si_O_Si_bridges": 44, "oxygens_on_one_Si": 8, "O_O_bonds": 0}, "structure_from_the_learned_potentials": {"cell_angstrom": [10.5, 10.5, 30.0], "elements": "O O Si O Si O Si O O O O Si O Si O O Si O O O O O O Si O O O O Si O O O Si Si Si O O Si O O Si O Si O O Si Si O O Si O Si Si O Si Si O O O O O O O O O O O Si O O Si Si Hf O O Hf O Hf Hf O O O O O O Hf O Hf O O O O O Hf Hf O Hf Hf O O Hf Hf O O Hf Hf Hf O O Hf O Hf O O O O O O Hf Hf O O O Hf O Hf O O O O O O O O O O O O Hf O O O Hf Hf W O O O O O O O O Nb O O O O O O Nb O W Nb O O W O O Nb O O W O", "tags": "111000110001001010101111110011110111101001001100010100001011100110110101222222112212222211212222122111211211212111222212121211211121111121121121111111111111111111111111111111", "positions_angstrom": [[6.843, 2.888, 10.376], [2.996, 5.352, 9.814], [1.578, 5.814, 10.382], [10.055, 2.446, 8.846], [4.059, 4.326, 5.896], [10.076, 6.903, 7.688], [1.467, 5.243, 13.36], [9.763, 0.62, 12.724], [9.13, 8.247, 5.81], [6.52, 6.773, 7.651], [8.006, 0.011, 5.742], [4.951, 9.384, 10.454], [5.602, 4.932, 5.831], [1.937, 6.441, 5.589], [1.235, 7.228, 9.632], [5.473, 0.71, 6.479], [6.913, 5.614, 13.471], [7.048, 4.171, 7.883], [8.248, 5.15, 17.501], [9.766, 10.467, 7.595], [9.141, 0.337, 10.078], [5.277, 8.208, 9.393], [4.874, 0.366, 9.719], [3.647, 1.374, 9.306], [5.472, 5.004, 9.546], [8.461, 4.752, 9.734], [3.003, 5.303, 5.05], [2.064, 6.485, 7.214], [9.765, 10.146, 11.423], [7.146, 4.369, 12.462], [4.013, 2.923, 9.511], [1.178, 1.676, 15.183], [3.913, 1.186, 6.323], [7.457, 8.157, 11.513], [6.915, 4.234, 9.463], [3.484, 9.238, 11.161], [1.659, 6.053, 11.964], [9.46, 9.825, 6.105], [7.155, 6.937, 12.521], [7.665, 1.368, 7.936], [1.809, 9.397, 5.846], [7.754, 7.675, 9.949], [6.841, 5.403, 6.828], [6.835, 9.361, 7.855], [8.843, 8.897, 11.862], [9.728, 3.706, 9.948], [6.793, 7.977, 8.71], [0.389, 10.054, 5.321], [3.007, 0.001, 5.613], [2.301, 10.341, 11.371], [3.948, 2.685, 5.604], [4.013, 4.456, 8.988], [1.074, 7.456, 8.049], [0.328, 6.162, 5.284], [9.141, 1.09, 8.611], [9.542, 6.713, 6.162], [0.666, 1.598, 17.854], [3.537, 4.511, 7.377], [2.589, 0.679, 12.742], [3.692, 2.997, 14.696], [0.536, 4.623, 10.009], [3.166, 1.264, 7.768], [1.465, 8.93, 7.409], [9.277, 3.05, 11.382], [2.635, 5.452, 14.437], [2.218, 7.992, 5.084], [0.822, 9.704, 11.28], [7.68, 3.022, 11.78], [8.254, 5.712, 6.048], [2.37, 0.958, 10.194], [6.946, 0.243, 6.985], [8.532, 1.076, 13.67], [9.859, 8.82, 24.512], [2.856, 2.323, 22.943], [8.105, 4.727, 24.939], [8.108, 0.912, 23.424], [9.854, 2.325, 22.94], [4.607, 0.912, 23.427], [9.546, 5.959, 15.615], [10.399, 8.871, 18.766], [2.856, 7.57, 22.927], [1.108, 9.964, 24.944], [4.63, 8.953, 21.109], [8.111, 9.969, 24.945], [9.858, 5.043, 23.124], [6.358, 8.821, 24.516], [6.356, 10.297, 23.135], [1.109, 6.158, 23.407], [6.303, 6.226, 19.365], [7.97, 1.157, 21.298], [4.604, 9.968, 24.95], [8.228, 8.907, 20.67], [9.863, 7.571, 22.924], [2.858, 3.576, 24.525], [6.357, 3.579, 24.52], [8.105, 2.283, 24.896], [2.979, 2.338, 20.85], [9.856, 3.577, 24.522], [9.859, 10.297, 23.128], [6.292, 1.075, 19.255], [4.594, 10.216, 19.462], [4.238, 4.928, 15.455], [4.609, 2.281, 24.9], [4.55, 9.805, 17.373], [6.347, 7.762, 20.808], [1.108, 0.912, 23.422], [9.691, 2.254, 20.832], [1.072, 9.082, 21.034], [1.107, 7.522, 24.883], [9.982, 7.921, 20.786], [1.108, 4.721, 24.94], [8.219, 5.157, 19.655], [3.029, 1.185, 19.254], [10.276, 4.042, 16.267], [6.358, 5.044, 23.119], [8.11, 7.528, 24.878], [6.353, 2.323, 22.94], [2.859, 5.041, 23.126], [2.852, 7.854, 20.86], [8.108, 6.161, 23.405], [8.034, 3.642, 21.01], [4.609, 4.725, 24.941], [8.102, 6.425, 21.254], [2.857, 8.819, 24.515], [1.922, 3.971, 20.489], [7.876, 10.298, 19.155], [1.103, 2.278, 24.897], [1.531, 3.613, 12.946], [7.891, 9.9, 17.236], [4.641, 6.439, 21.271], [6.359, 7.574, 22.926], [6.632, 3.714, 18.961], [1.107, 6.465, 21.233], [9.007, 7.666, 16.89], [1.127, 1.395, 21.168], [8.416, 2.146, 17.349], [4.611, 7.527, 24.878], [2.86, 9.152, 19.345], [6.372, 2.437, 20.762], [2.857, 10.295, 23.131], [4.67, 1.176, 21.293], [6.237, 8.991, 19.214], [4.608, 6.16, 23.406], [1.233, 0.05, 19.194], [4.592, 8.613, 16.033], [9.941, 6.377, 19.369], [8.869, 7.75, 14.506], [7.809, 10.289, 14.375], [7.401, 1.759, 12.731], [4.283, 4.759, 17.724], [4.069, 6.937, 16.351], [1.437, 5.011, 17.891], [2.898, 6.277, 19.486], [7.26, 3.593, 17.171], [0.897, 7.174, 16.169], [10.01, 9.811, 15.769], [5.412, 5.635, 14.069], [6.36, 8.342, 15.549], [9.042, 2.05, 14.811], [7.87, 5.381, 14.758], [4.604, 5.27, 19.414], [0.04, 5.578, 13.965], [1.026, 5.228, 19.517], [10.224, 2.251, 16.391], [4.608, 3.686, 20.538], [6.205, 9.23, 11.506], [8.134, 8.944, 15.601], [10.047, 3.932, 19.644], [3.751, 9.266, 14.702], [2.305, 2.187, 13.859], [9.702, 0.677, 19.608], [5.907, 3.632, 15.993], [0.324, 8.664, 16.923], [1.722, 9.727, 17.226]]}, "structure_after_r2SCAN": {"cell_angstrom": [10.5, 10.5, 30.0], "elements": "O O Si O Si O Si O O O O Si O Si O O Si O O O O O O Si O O O O Si O O O Si Si Si O O Si O O Si O Si O O Si Si O O Si O Si Si O Si Si O O O O O O O O O O O Si O O Si Si Hf O O Hf O Hf Hf O O O O O O Hf O Hf O O O O O Hf Hf O Hf Hf O O Hf Hf O O Hf Hf Hf O O Hf O Hf O O O O O O Hf Hf O O O Hf O Hf O O O O O O O O O O O O Hf O O O Hf Hf W O O O O O O O O Nb O O O O O O Nb O W Nb O O W O O Nb O O W O", "tags": "111000110001001010101111110011110111101001001100010100001011100110110101222222112212222211212222122111211211212111222212121211211121111121121121111111111111111111111111111111", "positions_angstrom": [[6.844, 2.937, 10.391], [3.006, 5.345, 9.826], [1.587, 5.825, 10.373], [10.055, 2.446, 8.846], [4.059, 4.326, 5.896], [10.076, 6.903, 7.688], [1.462, 5.322, 13.372], [9.763, 0.677, 12.71], [9.13, 8.247, 5.81], [6.52, 6.773, 7.651], [8.006, 0.011, 5.742], [4.988, 9.424, 10.449], [5.602, 4.932, 5.831], [1.937, 6.441, 5.589], [1.245, 7.24, 9.633], [5.473, 0.71, 6.479], [6.923, 5.699, 13.461], [7.048, 4.171, 7.883], [8.272, 5.287, 17.529], [9.766, 10.467, 7.595], [9.159, 0.346, 10.081], [5.288, 8.216, 9.416], [4.903, 0.383, 9.682], [3.678, 1.398, 9.29], [5.485, 5.044, 9.545], [8.475, 4.77, 9.714], [3.003, 5.303, 5.05], [2.064, 6.485, 7.214], [9.808, 10.182, 11.423], [7.175, 4.464, 12.449], [4.076, 2.939, 9.488], [1.225, 1.753, 15.228], [3.913, 1.186, 6.323], [7.498, 8.214, 11.495], [6.921, 4.266, 9.458], [3.541, 9.31, 11.206], [1.668, 6.078, 11.955], [9.46, 9.825, 6.105], [7.165, 7.024, 12.53], [7.665, 1.368, 7.936], [1.809, 9.397, 5.846], [7.77, 7.692, 9.944], [6.841, 5.403, 6.828], [6.835, 9.361, 7.855], [8.9, 8.919, 11.856], [9.739, 3.72, 9.928], [6.793, 7.977, 8.71], [0.389, 10.054, 5.321], [3.007, 0.001, 5.613], [2.351, 10.407, 11.4], [3.948, 2.685, 5.604], [4.031, 4.476, 8.98], [1.074, 7.456, 8.049], [0.328, 6.162, 5.284], [9.141, 1.09, 8.611], [9.542, 6.713, 6.162], [0.661, 1.735, 17.865], [3.537, 4.511, 7.377], [2.624, 0.768, 12.763], [3.707, 3.105, 14.726], [0.549, 4.632, 10.004], [3.166, 1.264, 7.768], [1.465, 8.93, 7.409], [9.284, 3.092, 11.374], [2.638, 5.551, 14.44], [2.218, 7.992, 5.084], [0.871, 9.765, 11.314], [7.692, 3.105, 11.777], [8.254, 5.712, 6.048], [2.42, 1.014, 10.218], [6.946, 0.243, 6.985], [8.558, 1.17, 13.657], [9.852, 9.016, 24.533], [2.848, 2.518, 22.965], [8.097, 4.922, 24.96], [8.101, 1.108, 23.445], [9.846, 2.521, 22.962], [4.599, 1.108, 23.448], [9.538, 6.082, 15.616], [10.326, 9.046, 18.783], [2.848, 7.766, 22.948], [1.1, 10.16, 24.965], [4.626, 9.118, 21.112], [8.103, 10.165, 24.966], [9.85, 5.239, 23.146], [6.351, 9.017, 24.537], [6.349, 10.493, 23.156], [1.102, 6.354, 23.428], [6.292, 6.369, 19.385], [7.96, 1.332, 21.333], [4.597, 10.164, 24.971], [8.218, 9.076, 20.695], [9.855, 7.767, 22.946], [2.85, 3.772, 24.546], [6.349, 3.775, 24.541], [8.098, 2.479, 24.917], [2.975, 2.488, 20.867], [9.848, 3.773, 24.544], [9.851, 10.493, 23.15], [6.297, 1.219, 19.269], [4.583, 10.365, 19.456], [4.238, 5.032, 15.451], [4.601, 2.477, 24.922], [4.521, 9.918, 17.386], [6.347, 7.922, 20.814], [1.1, 1.107, 23.444], [9.676, 2.421, 20.856], [1.052, 9.246, 21.055], [1.1, 7.718, 24.904], [9.967, 8.089, 20.793], [1.1, 4.916, 24.962], [8.23, 5.306, 19.667], [3.016, 1.334, 19.277], [10.272, 4.17, 16.252], [6.35, 5.24, 23.14], [8.103, 7.724, 24.899], [6.345, 2.519, 22.961], [2.852, 5.237, 23.148], [2.842, 8.029, 20.878], [8.101, 6.357, 23.426], [8.017, 3.809, 21.03], [4.601, 4.921, 24.962], [8.11, 6.598, 21.261], [2.85, 9.015, 24.536], [1.971, 4.144, 20.453], [7.878, 10.441, 19.144], [1.096, 2.474, 24.918], [1.499, 3.68, 13.019], [7.848, 10.037, 17.228], [4.626, 6.606, 21.288], [6.352, 7.77, 22.947], [6.634, 3.856, 18.973], [1.099, 6.631, 21.26], [8.976, 7.809, 16.904], [1.113, 1.592, 21.2], [8.433, 2.28, 17.344], [4.604, 7.723, 24.899], [2.841, 9.311, 19.364], [6.366, 2.588, 20.766], [2.85, 10.491, 23.152], [4.668, 1.345, 21.316], [6.239, 9.135, 19.224], [4.6, 6.356, 23.427], [1.205, 0.212, 19.179], [4.548, 8.727, 16.042], [9.965, 6.54, 19.362], [8.826, 7.866, 14.523], [7.799, 10.411, 14.37], [7.411, 1.871, 12.765], [4.272, 4.862, 17.759], [4.066, 7.042, 16.371], [1.417, 5.141, 17.89], [2.881, 6.457, 19.488], [7.273, 3.728, 17.182], [0.869, 7.306, 16.177], [9.978, 9.926, 15.768], [5.422, 5.71, 14.067], [6.311, 8.483, 15.533], [9.101, 2.128, 14.804], [7.879, 5.478, 14.759], [4.595, 5.419, 19.424], [0.051, 5.716, 13.987], [1.047, 5.403, 19.521], [10.248, 2.378, 16.372], [4.604, 3.842, 20.55], [6.271, 9.311, 11.475], [8.096, 9.072, 15.6], [10.061, 4.11, 19.712], [3.682, 9.364, 14.723], [2.335, 2.266, 13.886], [9.684, 0.855, 19.631], [5.912, 3.772, 16.021], [0.278, 8.785, 16.934], [1.676, 9.843, 17.255]]}, "run_times": ["melt and quench of 2 cells with the learned potential PET-MAD, 64 runs (174 atoms): 2,181 to 5,642 s each on 4 vCPUs (AMD EPYC, Intel Xeon).", "r²SCAN relaxation, 128 runs (174 atoms): 111 to 949 s each on 16 vCPUs (AMD EPYC, Intel Xeon).", "HSE06 single point, 4 runs (174 atoms): 442 to 530 s each on 16 vCPUs (AMD EPYC)."]}